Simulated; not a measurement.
{"formula": "Co2(TeO3)F2", "space_group": "Pnma", "property": "effective masses", "method": {"name": "r²SCAN+U without spin–orbit coupling or phonons, as the bare bands' conductivity masses, averaged over each edge's carriers at 300 K", "program": "The DFT code and BoltzTraP2 26.3.1"}, "notes": ["A carrier's mass is the harmonic mean over directions.", "The distance to the next band is the least at one k-point, among the states within 0.1 eV of the edge.", "Spin–orbit coupling on its heavy atoms can change the masses markedly.", "The moments are held in their order, which a real crystal may have lost at 300 K. Another order, even of nearly the same energy, can halve or double a heavy mass.", "These masses can depend strongly on the U, and with the same U two codes differed by a quarter in one of our tests. Real carriers in such a crystal may hop as small polarons, which are left out.", "Coordinates of k are in the reciprocal axes of the conventional cell.", "The remaining notes are on the crystal's structure and ground state.", "In our tests on oxides, the gap in r²SCAN with a U missed measured ones by 0.5 eV on average, and was about as often too wide as too narrow.", "r²SCAN+U can choose the wrong magnetic order, or give one to a crystal that really has none."], "caution": "Some of these results are doubtful; see the notes after them.", "structure": {"cell": {"a": 7.444, "b": 10.227, "c": 5.291}, "sites": [["Co", "8d", 0.0866, 0.0666, 0.2422], ["Te", "4c", 0.3013, 0.25, 0.6817], ["O", "4c", 0.1467, 0.25, 0.3935], ["O", "8d", 0.0407, 0.6166, 0.0842], ["F", "8d", 0.1619, 0.5419, 0.5752]], "relaxed_in": "r²SCAN+U (U = 2.3 eV on Co)", "starting_structure": "a measured one from the Crystallography Open Database"}, "values": {"electron_mass_mₑ": 4.4, "electron_masses_by_direction_mₑ": {"along a": 3.4, "along b": 3.6, "along c": 9.3}, "electron_density_of_states_mass_mₑ": 3.5, "effective_density_of_conduction_states_at_300_K_per_cm3": 1.7e+20, "conduction_bottom_at": "Γ", "distance_to_the_next_conduction_band_of_its_spin_eV": 0.0, "hole_mass_mₑ": 6.8, "hole_masses_by_direction_mₑ": {"along b": 3.9, "along a": 9.7, "along c": 12}, "hole_density_of_states_mass_mₑ": 6.0, "effective_density_of_valence_states_at_300_K_per_cm3": 3.7e+20, "valence_top_at": "zone-boundary point k = (0, 0.5, 0.5)", "distance_to_the_next_valence_band_of_its_spin_eV": 0.0}, "ground_state": {"method": "r²SCAN+U", "program": "dft", "energy_above_hull_meV_per_atom": 0, "magnetic_order": "antiferromagnetic"}, "notes_on_the_results": {"on_the_method": {"known_error": "We have no test on magnets or on bands as narrow as its electrons' and holes', whose masses depend strongly on the functional and the U, and whose real carriers often hop as small polarons."}}, "run_times": {"this_property": ["r²SCAN+U single point with band energies, 7 runs (32 atoms, 96 k-points, spin-polarised): from 47 s (bands at 44 k-points) to 2.9 min (bands at 281 k-points) on 16 vCPUs (AMD EPYC), summing to 12 min.", "BoltzTraP2, band interpolation and Boltzmann transport (32 atoms, 32 bands, 548 irreducible k-points): 11 s on 4 vCPUs (AMD EPYC).", "Together these used 3.2 vCPU-hours."]}}